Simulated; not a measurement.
{"formula": "Zr2Pd4In3", "space_group": "P-3m1", "property": "optical response and colour of a metal", "method": {"name": "r²SCAN", "program": "dft", "known_error": "In our tests on 21 metals, its reflectance near 633 nm missed the measured one by 4 percentage points in the median, but by 19 to 28 in copper, TiN and AuAl₂, and in an earlier test by 38 in VN."}, "notes": ["The spectrum is that of independent particles, without local fields or spin–orbit coupling. The free electrons' damping isn't calculated, but taken as 0.1 eV. The transitions between bands are smeared by 0.1 eV, and their lifetimes, which would smooth peaks and dips, are left out.", "A reflectance is a flat surface's at normal incidence, and the colour is that of its mirror reflection in daylight. They and ε are means over polarisations. The film is free-standing and has that mean ε, and the sunlight is AM1.5G. The sphere is far smaller than the wavelength, and a value for a range is a mean over photon energy. The dip is the lowest clear local minimum from 390 to 750 nm, and its place is only rough.", "The lowest plasmon is taken as the first energy at which ε₁ rises through zero with an ε₂ under 2, or under 5 if that zero is sharp. The strongest peak of energy loss can lie far higher. Over 8 eV ε₁ often grazes zero, so the plasmon can be many eV wide, and another zero could have counted. Its energy hasn't been tested against measurement."], "values": {"unscreened_plasma_energy_of_free_electrons_eV": 3.29, "least_unscreened_plasma_energy_over_polarisations_eV": 3.0, "polarisation_of_plasmon_and_onset": "across c", "lowest_plasmon_eV": 12.38, "interband_onset_eV": null, "reflectance_percent": {"450 nm": 45, "550 nm": 45, "633 nm": 44, "650 nm": 45}, "permittivity_at_633_nm": {"ε1": 4.4, "ε2": 15}, "dip_in_reflectance": {"wavelength_nm": 630, "reflectance_percent": 44}, "interband_ε2": {"0.5 eV": 53, "0.75 eV": 38, "1 eV": 28, "1.25 eV": 25, "1.5 eV": 23, "2 eV": 15, "3 eV": 16, "5 eV": 9.6}, "colour_CIELAB": {"L*": 73, "a*": 0, "b*": 0, "C*": 0}, "sunlight_absorbed_by_an_opaque_piece_percent": 47, "daylight_through_a_10_nm_film_percent": 28, "width_of_hyperbolic_range_eV": 0.0, "absorption_of_a_small_sphere_in_water_um2_per_um3": {"400 to 700 nm": 13, "700 to 1350 nm": 6.2}, "mean_interband_ε2_from_800_to_2500_nm": 31}, "structure": {"cell": {"a": 4.672, "c": 8.775}, "sites": [["Zr", "2d", "1/3", "2/3", 0.2159], ["Pd", "2c", 0, 0, 0.3417], ["Pd", "2d", "1/3", "2/3", 0.9045], ["In", "1a", 0, 0, 0], ["In", "2d", "1/3", "2/3", 0.5849]], "relaxed_in": "r²SCAN", "starting_structure": "a calculated one from the Alexandria database"}, "ground_state": {"method": "r²SCAN", "program": "dft", "energy_above_hull_meV_per_atom": 85, "magnetic_order": "none"}, "notes_on_the_results": {"notes": ["The free electrons' plasma energy is 3.29 eV (3.4 across c and 3.0 along c). The plasmon is given for light polarised across c, where the crystal conducts best. That polarisation's ε₁ first rises through zero at 1.03 eV, but with an ε₂ of 26 that is too damped to count as a plasmon. The lowest zero that is sharp, or has little loss, is the plasmon at 12.38 eV.", "For light polarised across c, the ε₂ of the transitions between bands is already over 1 at 0.3 eV, the lowest energy that is looked at, so no onset is given. A clear window, in which it stays under 1 just above the plasmon, is looked for only where the plasmon lies under 5 eV.", "At 633 nm, depending on the polarisation, it reflects 42% across c and 48% along c, a contrast of 6 points.", "The absorption of a small sphere of it in water has no strong, clear peak between 0.5 and 5 eV, but rises to 56 μm² per μm³ by 5 eV. The sphere's plasmon needs ε₁ near −3.5 and a small ε₂.", "From 3.55 eV to 4.09 eV, ε₁ is negative for one polarisation and positive for another, and that is the widest of several such stretches. But to count as hyperbolic it has to be larger in size than ε₂ in both, and no such range is 0.05 eV wide. Within that stretch it comes nearest at 3.67 eV, where ε is 3.0 + 15i across c and −3.7 + 18i along c."]}, "run_times": {"this_property": ["r²SCAN single point with independent-particle optics (9 atoms, 405 k-points, 148 bands, k·p interpolation between the k-points): 2.7 min on 4 vCPUs (Intel Xeon)."]}}